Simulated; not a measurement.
{"formula": "YZnInSe3", "space_group": "Cmcm", "property": "large polarons", "method": {"name": "r²SCAN+rVV10, by Fröhlich's model and Feynman's solution of it, from the band masses, the Born charges and the vibrations at Γ, with the response to a field in r²SCAN", "program": "dft", "known_error": "In our tests on six simple semiconductors and halides, the electrons' coupling lay within 20% of the value that follows from measurements in five (listed by Devreese, arXiv:cond-mat/0004497) and was half of it in CuCl (whose measured phonon we took from memory), and holes, edges of d or f bands and compounds of Pb, Bi or Po weren't tested."}, "notes": ["Spin–orbit coupling is left out. Where an edge is made of the levels of In or Se, other than s levels, it can change that carrier's mass severalfold, and the other values change with the mass.", "Masses are in electron masses, at the polar phonons' energy from each band edge, and α is the Fröhlich coupling. The model leaves out short-range forces, which can trap a carrier whatever its α.", "Here k is in the reciprocal vectors of the cell that is given.", "The remaining notes are on the crystal's structure and ground state.", "The gap in r²SCAN+rVV10 is typically 20 to 30% too narrow, by our tests."], "caution": "Some of these results are doubtful; see the notes after them.", "values": {"electron_frohlich_coupling": null, "electron_polaron_binding_meV": null, "electron_polaron_mass_m_e": null, "hole_frohlich_coupling": null, "hole_polaron_binding_meV": null, "hole_polaron_mass_m_e": null, "mean_longitudinal_polar_phonon_meV": null}, "structure": {"cell": {"a": 4.067, "b": 14.257, "c": 10.819}, "sites": [["Y", "4a", 0, 0, 0], ["Zn", "4c", 0, 0.4617, 0.25], ["In", "4c", 0, 0.7504, 0.25], ["Se", "4c", 0, 0.0675, 0.25], ["Se", "8f", 0, 0.3673, 0.0628]], "relaxed_in": "r²SCAN+rVV10", "starting_structure": "a calculated one from the Open Quantum Materials Database"}, "ground_state": {"method": "r²SCAN+rVV10", "program": "dft", "energy_above_hull_meV_per_atom": 60, "magnetic_order": "none"}, "notes_on_the_results": {"notes": ["A polar vibration is so soft that the coupling depends on small errors in the forces. The lowest polar one lies at 22 cm⁻¹, and its kinetic energy is 67% In, 18% Se and 11% Y. Adding (2.5 meV)² to the square of each vibration's energy changes the coupling by more than our limit of 8%.", "ε∞ is 7.86 and ε₀ is 35.1, and 1/ε∞ − 1/ε₀, as a mean over directions, is 0.0972. The longitudinal polar modes that screen most lie between 5 and 30 meV. One mean stands for them only roughly. Of all this, only ε∞ counts as a value.", "Electrons, at the zone-boundary point k = (0, 1, 0): the conductivity mass is 0.55, and α uses ⟨√m⟩² = 0.79. Summed over the polar modes, α is 2.81, and with a mean phonon of 15 meV the length √(ħ/2mω) is 18.2 Å. The polaron is bound by 42.5 meV, and its mass is 1.4. With the band's anisotropy, the coupling is taken to add to the polaron's mass as α = 4.00 would in a round band. By direction and band, the masses run from about 0.23 to 2.7 or more, so one mass stands for them only roughly. None of these numbers for the electrons counts as a value, since they rest on that soft vibration, and since in r²SCAN+rVV10 another valley at a point near k = (0.5, 0.5, 0.5), or a flat stretch of the band, lies within 0.05 eV of their edge, and the model leaves that out.", "Holes, at a point near k = (0, 0.83, 0): the conductivity mass is 0.90, and α uses ⟨√m⟩² = 0.97. Summed over the polar modes, α is 3.07, and with a mean phonon of 15 meV the length √(ħ/2mω) is 16.4 Å. The polaron is bound by 47.0 meV, and its mass is 1.9. With the band's anisotropy, the coupling is taken to add to the polaron's mass as α = 3.45 would in a round band. By direction and band, the masses run from about 0.54 to 1.8 or more, so one mass stands for them only roughly. Another valley at Γ, 0.07 eV further from the gap, is left out. None of these numbers for the holes counts as a value, since they rest on that soft vibration."]}, "run_times": {"this_property": ["r²SCAN+rVV10 finite-difference Γ-point phonons with their ground state (12 atoms, 81 k-points): 95 s on 16 vCPUs (AMD EPYC).", "r²SCAN DFPT permittivity and Born charges with their ground state (12 atoms, 81 k-points, further k-points of its own for the field's response): 38 s on 16 vCPUs (AMD EPYC).", "r²SCAN+rVV10 single point with band energies, 2 runs (12 atoms, 48 k-points): 12 s (bands at 56 k-points) and 13 s (bands at 99 k-points) on 16 vCPUs (Intel Xeon).", "r²SCAN+rVV10 single point with band energies, 6 runs (12 atoms, 48 k-points): from 17 s (bands at 1 k-point) to 30 s (bands at 29 k-points) on 4 vCPUs (Intel Xeon), summing to 2.2 min.", "Together these used 51 vCPU-minutes."]}}